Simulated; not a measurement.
{"formula": "Mn7GeN2", "space_group": "P4/mmm", "property": "magnetocrystalline anisotropy and orbital moments", "method": {"name": "r²SCAN with spin–orbit coupling, in the projected form, by second variation, summed by tetrahedra, without the spins' canting", "program": "dft", "known_error": "On 20 ferromagnetic metals in our tests, given their measured structures and orders, it had the measured easy direction for 16 and the anisotropy constant within a factor of two for 10, but another order can reverse its sign. r²SCAN has no unique form for spins that can tilt. On 60 random magnets with small cells, in the DFT code but with smearing, older PAW data and coarser k-meshes, the spin–orbit part in its multicollinear form, which we trust less, differed from the projected form's by a median of 21%, and had the other sign for 6."}, "notes": ["The anisotropy is for 0 K, and includes the dipolar energy. We haven't tested the orbital moments against measurements.", "The remaining notes are on the crystal's structure and ground state.", "r²SCAN can give a metal moments that are too large, or that the real one lacks, and can choose the wrong order.", "r²SCAN's large moments on Mn made several metals' volumes over 5% too large in our tests."], "structure": {"cell": {"a": 3.988, "c": 7.952}, "sites": [["Mn", "1a", 0, 0, 0], ["Mn", "1b", 0, 0, 0.5], ["Mn", "1c", 0.5, 0.5, 0], ["Mn", "4i", 0, 0.5, 0.2456], ["Ge", "1d", 0.5, 0.5, 0.5], ["N", "2g", 0, 0, 0.2467]], "relaxed_in": "r²SCAN", "starting_structure": "a calculated one, made by putting other elements into a structure from the Materials Project or the Crystallography Open Database and relaxing it with the learned potential PET-OMat"}, "values": {"anisotropy_constant_MJ_per_m3": -0.83, "anisotropy_energy_meV_per_magnetic_atom": -0.094, "easy_plane_at_right_angles_to": "c", "direction_is_clear_of_the_k_point_error": true, "field_that_turns_it_out_of_the_plane_T": 8.6, "spin_magnetisation_T": 0.24, "orbital_moments_μB": {"spins along c": {"Mn1": 0.009, "Mn2": 0.017, "Mn3": 0.009, "Mn4": 0.011, "Ge": 0.003, "N": -0.003}, "spins along a": {"Mn1": 0.004, "Mn2": 0.006, "Mn3": 0.006, "Mn4": 0.011, "Ge": 0.001, "N": 0.001}}}, "ground_state": {"method": "r²SCAN", "program": "dft", "energy_above_hull_meV_per_atom": 20, "magnetic_order": "ferrimagnetic"}, "notes_on_the_results": {"notes": ["In the calculated order, spins are opposed in all of the Mn1–Mn4 pairs at 2.79 Å and in all of the Mn3–Mn4 pairs at 2.79 Å. An element's sites are numbered as they come in the structure. The real crystal's pattern can be another.", "Spin–orbit coupling is added to the collinear state by second variation. In r²SCAN the spin moments within atomic spheres are Mn1 −3.05, Mn2 −3.25, Mn3 −4.07, Mn4 3.10, Ge −0.03, N −0.03 μB.", "The spins lie in the plane at right angles to c. Along c they cost 0.094 meV per magnetic atom more, so K = −0.83 MJ/m³, to within about 0.01 from the k-points and how they are summed.", "In meV per magnetic atom, the energy along a less that along c is made of +0.036 from spin–orbit coupling in second variation with smearing, −0.003 from removing the smearing and −0.127 from the dipolar fields between the atoms (without a sample's shape). Half the change in each element's spin–orbit energy is Mn +0.029, Ge +0.008, N +0.000. That splits what two elements cause together equally between them, and would add up to the first part if second order were exact.", "Orbital moments are means over a site's atoms, projected on orthogonalised (Löwdin) atomic orbitals, in second variation, and positive where parallel to the atom's spin.", "As a magnet it has no easy axis, and so no magnetic hardness.", "The dipolar part is summed over the spin density of the run without spin–orbit coupling. It leaves out each atom's field on itself, taking an atom to be all the points that lie nearest to it. With touching spheres as the atoms, it would be −0.124 meV per magnetic atom, in place of −0.127.", "In its projected form, r²SCAN sees the spin density only along the direction that is being tested, so a tilt of the spins away from that direction has no exchange field. Symmetry lets the spins cant when they lie along some of these directions. The projected form leaves out the energy of that canting, which can exceed the whole anisotropy, and reverse its sign.", "The finest k-mesh has 3,456 points. The directions' energies are summed on it by tetrahedra, which have no smearing but converge more slowly with the k-mesh. The density, the spin and orbital moments and the elements' shares have a Gaussian smearing of 0.1 eV. The PAW data and the cutoff, of 561 eV, are the defaults of the DFT code."]}, "run_times": {"this_property": ["r²SCAN single point (10 atoms, 432 k-points, spin-polarised): 34 s on 4 vCPUs (Intel Xeon).", "NumPy and SciPy, dipolar sum over the spin density: 6 s on 4 vCPUs (Intel Xeon).", "r²SCAN single point with force-theorem magnetic anisotropy, continued from the converged state (10 atoms, 432 k-points, 3,456-point k-mesh for the non-self-consistent bands, spin-polarised): 2.5 min on 4 vCPUs (Intel Xeon).", "Together these used 13 vCPU-minutes."]}}